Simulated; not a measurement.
{"material": "amorphous As₁₂Te₅₀Se₃₈", "nominal_atomic_percent": {"As": 12.0, "Se": 38.0, "Te": 50.0}, "how_its_cells_were_made": "A learned potential (a NEP) cooled 6 melts of about 100 atoms (starting temperature 1200 K) at 0.7 K/ps, under 0.3 GPa, and another, PET-MAD, annealed them. VASP, in r²SCAN+rVV10 without spin, then relaxed each glass's atoms and volume at 0 K. The melts were cooled under a load, which was chosen to bring six trial glasses near their measured densities. So fast a quench leaves more disorder than a real glass has, and the composition may really crystallise or unmix.", "cell": "Number 2 of 6. One cell's values scatter about the glass's.", "atoms_in_the_cell": {"As": 12, "Se": 38, "Te": 50}, "structure": {"method": "A learned potential's quench, last relaxed in r²SCAN+rVV10 by our DFT code.", "cubic_cell_side_angstrom": 14.921, "positions_angstrom": {"As": [[4.1, 3.75, 7.1], [2.0, 3.81, 13.84], [3.62, 10.32, 0.15], [13.14, 4.31, 13.96], [12.15, 9.9, 5.51], [1.07, 3.1, 9.61], [8.39, 10.72, 11.07], [12.33, 1.19, 11.73], [7.49, 14.23, 11.86], [0.6, 2.08, 3.36], [2.82, 14.9, 4.85], [6.12, 2.57, 1.35]], "Se": [[6.05, 4.27, 3.08], [6.99, 10.67, 2.83], [5.5, 2.16, 5.95], [14.86, 2.62, 14.2], [10.47, 1.46, 13.28], [0.6, 0.96, 10.48], [1.24, 12.4, 10.17], [14.11, 2.65, 7.15], [0.4, 11.9, 3.25], [0.31, 4.19, 4.57], [3.12, 1.67, 14.25], [8.66, 12.33, 12.87], [13.78, 10.17, 0.19], [7.09, 7.96, 14.68], [14.5, 6.23, 14.48], [3.02, 6.52, 4.5], [3.01, 2.11, 8.46], [2.5, 4.1, 11.5], [2.13, 12.04, 14.17], [5.72, 4.41, 8.83], [6.08, 4.23, 14.46], [14.51, 9.36, 5.6], [5.61, 10.67, 13.76], [3.65, 6.55, 0.61], [12.14, 13.7, 11.34], [8.43, 2.02, 1.61], [9.47, 0.01, 9.56], [5.67, 14.22, 3.9], [14.64, 6.63, 10.69], [11.27, 1.76, 9.63], [0.41, 0.39, 5.09], [12.32, 10.46, 3.16], [12.71, 4.37, 7.9], [0.05, 12.7, 8.2], [11.19, 7.62, 5.35], [11.86, 4.07, 1.12], [3.03, 1.84, 3.36], [7.26, 13.15, 9.74]], "Te": [[1.79, 7.03, 7.81], [11.95, 1.46, 1.6], [5.31, 12.03, 5.36], [13.41, 7.67, 12.64], [11.57, 12.95, 13.72], [2.39, 8.29, 13.87], [2.86, 12.77, 3.15], [7.84, 12.45, 6.45], [12.27, 2.12, 4.33], [7.83, 2.02, 9.21], [13.05, 4.58, 10.46], [8.92, 3.69, 6.07], [14.18, 13.92, 14.14], [0.39, 10.56, 13.04], [8.49, 4.91, 3.62], [8.88, 10.67, 1.08], [6.99, 3.05, 12.34], [3.26, 10.95, 8.39], [6.07, 0.42, 7.73], [4.08, 1.43, 11.89], [5.73, 13.82, 1.29], [5.01, 13.81, 12.83], [4.88, 9.13, 6.96], [14.09, 14.3, 1.88], [0.72, 9.65, 1.92], [9.93, 9.06, 12.52], [10.5, 0.4, 5.53], [3.2, 8.96, 3.9], [8.99, 6.93, 11.13], [10.99, 7.28, 1.01], [4.8, 7.99, 10.95], [12.12, 6.3, 3.36], [8.34, 14.44, 0.81], [7.58, 5.69, 7.55], [12.09, 13.33, 6.53], [9.77, 3.83, 12.48], [8.55, 5.97, 0.39], [7.76, 8.63, 4.2], [1.62, 5.42, 2.65], [1.2, 9.31, 9.31], [13.67, 0.0, 8.49], [14.19, 7.03, 6.66], [8.83, 9.86, 6.54], [10.51, 7.16, 8.71], [4.59, 10.72, 11.33], [10.56, 12.23, 2.59], [12.08, 9.32, 9.33], [10.22, 11.37, 9.2], [5.33, 8.06, 1.79], [6.73, 8.54, 9.02]]}}, "density": {"method": "The volume that VASP's r²SCAN+rVV10 gave after the learned potential's quench.", "known_error": "It was about 4% under the measured density in 32 chalcogenide glasses and films.", "g_per_cm3": 5.14}, "thermal_conductivity": {"method": "Calculated by the harmonic theory of Allen and Feldman, in r²SCAN+rVV10 without spin, by our plane-wave PAW DFT code. That relaxed the cell's atoms again at its volume, to 0.003 eV/Å, and found its force constants by perturbation theory, at 300 eV and Γ. They were interpolated to 4×4×4 wavevectors. The long-ranged forces of the Born charges are left out in this cell, where the filled and empty levels at that k-point, which may be a defect's, lie within 0.5 eV, and the levels there are smeared by 0.05 eV. A mode's diffusivity sums its couplings to the others by the heat flux, and we gave that sum's delta function a Gaussian's standard deviation of 0.28 meV, which is four spacings of the lower half of the modes. The modes have Bose–Einstein statistics, and the structure is frozen at every temperature. Anharmonicity, the long free paths of sound waves, any electrons' heat and a film's interfaces are left out.", "known_error": "It usually reads low, and it failed its check on changes. For about 35 chalcogenide glasses and films at room temperature, it gave a median of about 0.75 of the measured value, and 0.6 to 1.15 for eight in ten. Most bulk selenides read about 0.7, as did Ge₂Sb₂Te₅, the best-measured film, while one laboratory's films and two Te-rich glasses mostly read high. It followed the changes among bulk Ge–Ga–Se glasses, but among like tellurides it did worse than assuming none. Other temperatures are unchecked, and many such glasses soften or crystallise below 600 K.", "at_300_k_w_per_m_k": 0.135, "along_x_y_and_z_at_300_k_w_per_m_k": [0.136, 0.135, 0.132], "by_temperature_w_per_m_k": {"100 K": 0.128, "150 K": 0.132, "200 K": 0.133, "250 K": 0.134, "300 K": 0.135, "400 K": 0.135, "500 K": 0.135, "600 K": 0.135}}, "run_times": ["r²SCAN+rVV10 relaxation, perturbation theory and Allen–Feldman sums in our DFT code (100 atoms): 3,373 s on 16 vCPUs (AMD EPYC)."]}